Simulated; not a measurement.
{"formula": "TlBi3O4Cl2", "space_group": "Amm2", "property": "refractive index and optical absorption", "method": {"name": "r²SCAN+rVV10 by independent particles, moved to HSE06's gap, without excitons, local fields, phonons or spin–orbit coupling", "program": "dft", "known_error": "In our tests on 54 crystals with direct gaps over 1.2 eV, it missed the refractive index measured below the gap by 3% on average, while Abbe numbers were about a quarter too high, and absorption near the edge was often only half the measured."}, "notes": ["If p, d or f levels of Tl and Bi form a band edge, spin–orbit coupling mixes them, which can shrink the spread between polarisations.", "The onsets share the error of HSE06's gap. In our tests on ten halides of Tl or Pb, HSE06 without spin–orbit coupling missed the measured gap by 0.3 eV on average, either way.", "In our tests on five halides of Tl or Pb, HSE06's gap with the coupling was 0.4 to 1.0 eV narrower than the measured one.", "The remaining notes are on the crystal's structure and ground state.", "The gap in r²SCAN+rVV10 is typically 20 to 30% too narrow, by our tests.", "With spin–orbit coupling a gap in r²SCAN+rVV10 is usually too narrow, so it needn't be nearer the real one than the gap without."], "caution": "Some of these results are doubtful; see the notes after them.", "structure": {"cell": {"a": 5.56, "b": 5.54, "c": 12.682}, "sites": [["Tl", "2a", 0, 0, 0], ["Bi", "2a", 0, 0, 0.2784], ["Bi", "2b", 0.5, 0, 0.4565], ["Bi", "2b", 0.5, 0, 0.7791], ["O", "8f", 0.2607, 0.24, 0.3673], ["Cl", "2a", 0, 0, 0.6511], ["Cl", "2b", 0.5, 0, 0.1385]], "relaxed_in": "r²SCAN+rVV10", "starting_structure": "a calculated one, made by putting other elements into a structure from the Materials Project or the Crystallography Open Database and relaxing it with the learned potential PET-OMat"}, "values": {"refractive_index_at_long_wavelengths": 2.31, "electronic_permittivity": 5.33, "refractive_index_at_589_nm": 2.42, "refractive_index_at_589_nm_by_polarisation": {"along a": 2.44, "along b": 2.44, "along c": 2.37}, "birefringence_at_long_wavelengths": 0.084, "birefringence_at_589_nm": 0.073, "abbe_number": null, "onset_of_direct_absorption_at_1_per_μm_eV": 2.84, "onset_above_band_gap_eV": 0.44, "onset_of_direct_absorption_at_10_per_μm_eV": 4.09, "direct_absorption_at_589_nm_per_μm": 0, "efficiency_of_an_ideal_solar_cell_0.5_μm_thick_by_direct_absorption_percent": 5.1}, "ground_state": {"method": "r²SCAN+rVV10", "program": "dft", "energy_above_hull_meV_per_atom": 0, "magnetic_order": "none"}, "notes_on_the_results": {"notes": ["Every transition is moved up by 0.50 eV, which makes the least direct gap 2.78 eV, as in HSE06. The band gap in HSE06 is 2.40 eV, and without phonons nothing is absorbed between the two.", "The transition across r²SCAN+rVV10's least direct gap, at Γ, is allowed: its Kane energy 2|p|²/m is 1.22 eV, as a mean over polarisations (0.00 along a, 0.00 along b and 3.7 along c).", "Some polarisation reaches 1 per μm at 2.79 eV, and at 3.35 eV all of them do, a spread of 0.56 eV. By axis, it is first reached at 3.25 eV along a, 3.35 eV along b and 2.79 eV along c.", "Up to 10 eV, the mean ε₂, smoothed by 0.1 eV, has peaks of 9.2 at 6.2 eV and 7.7 at 8.1 eV.", "The mean index rises by 0.0971 from 656 to 486 nm, for an Abbe number of 14.6, which doesn't count, since with phonons the crystal would absorb some of that light across its indirect gap.", "Sunlight (AM1.5G) offers 7.5 mA/cm² above the band gap of 2.40 eV, of which a film 500 nm thick on a mirror, with no reflection at its front, absorbs 2.7 by direct transitions. With only the radiative loss of a perfect absorber with that gap, a film's efficiency would be 5.1%. With so indirect a gap a real film also absorbs with a phonon's help, as silicon does, and could be far more efficient.", "Spin–orbit coupling, which is left out, narrows the least direct gap by 0.28 eV, and may move the onsets by as much."]}, "run_times": {"this_property": ["HSE06 single point with band energies (10 atoms, 48 k-points, bands at 1 k-point): 17 s on 16 vCPUs (Intel Xeon).", "r²SCAN+rVV10 single point with independent-particle optics (10 atoms, 96 k-points, 48-point k-mesh for the optics, 87 bands, k·p interpolation between the k-points): 23 s on 4 vCPUs (AMD EPYC).", "r²SCAN+rVV10 single point with independent-particle optics (10 atoms, 96 k-points, 1 k-point for the optics, 17 empty bands): 16 s on 4 vCPUs (AMD EPYC).", "Together these used 7.1 vCPU-minutes."]}}